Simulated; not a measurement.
{"material": "amorphous SiO₂/largely crystalline HfO₂ with an oxide layer of 50% Al and 50% P", "family": "dipole layers between amorphous silica and largely crystalline hafnia", "design": {"dopant": "P", "codopant": "Al", "share": 50}, "added_cations_1e14_per_cm2": {"Al": 3.63, "P": 3.63}, "method": "Learned potentials made this structure. NEP89 quenched the two films, and PET-MAD relaxed them, and then, with every mass set to 25 u, melted the middle of the stack at 5000 K, held it at 3200 K for 4.5 ps, cooled it to 1400 K in 9 ps and then to 100 K, and relaxed it. r²SCAN at 500 eV (PAW, Γ point, dipole correction) then relaxed it for up to 12 steps, towards 0.12 eV/Å. Atoms tagged 0 stayed where the potentials put them, and those tagged 2 moved as one body. The undoped stacks' and crystalline oxides' values were calculated beforehand in the DFT code, with the same PAW files. A threshold shift is the vacuum step of a blank, which is the same stack with a layer of HfO₂, less this stack's. In trials with P alone, no chain of bonds joined the silica to the hafnia in 3 of 16 cells. The shift of such a cell is that of two separate faces with the oxide between them, and not of a bonded gate stack.", "check_against_measurements": "This method missed its check: for six elements, differences between mean shifts were 0.32 V off, where 0.25 was allowed and predicting no change gives 0.44. That supports a large change's direction, and not its size. The other quantities are unchecked. Measured with Al alone, in other stacks: +40 mV for each 10¹⁴/cm² (Suarez-Segovia et al., IEEE Electron Device Letters), and +0.12 V for 0.56 nm of its oxide (Zheng et al., IEEE Transactions on Electron Devices, 2022). No measured shift was compared for P.", "limits": "There is no silicon channel, gate metal or fixed charge, and the layer was put at the interface by hand. The potentials have no explicit long-range electrostatics. PET-MAD's energies favour large dipoles more than r²SCAN's do, so it probably exaggerates differences between layers. The slab's free faces can set its gap. The melt's height is fixed by an assumed volume for each oxide, which the added thickness mostly repeats.", "note": "This is one small glass. Its step scatters from glass to glass by 0.6 to 1.2 V, depending on the layer, so only the mean of many is a prediction. A state's shares are as the DFT code divides it among the atoms, and another division would give other shares.", "zero_of_the_shifts": "The blank only adds HfO₂ to HfO₂, which should shift nothing, yet its vacuum step lies 0.26 ± 0.05 V from that of the stack with no layer, for an unknown cause. So the zero of these shifts is unsure by about that much, and those from the blank were mostly more negative than the measured ones. This layer's mean shift is negative from the blank and positive from the stack with no layer, so the calculation doesn't show which way it moves a threshold.", "threshold_shift_of_all_cells_V": {"mean": -0.025, "standard_error": 0.11, "cells": 124, "mean_from_the_stack_with_no_layer": 0.246}, "r2SCAN": {"vacuum_step_hafnia_less_silica_eV": -0.998, "slab_gap_eV": 4.215, "highest_filled_state_shares": {"O": 0.94, "Si": 0.0, "Hf": 0.01, "P": 0.01, "Al": 0.04}, "lowest_empty_state_shares": {"O": 0.4, "Si": 0.0, "Hf": 0.6, "P": 0.0, "Al": 0.0}, "threshold_shift_V": -0.278, "largest_force_left_eV_per_angstrom": 0.111, "dopants": {"Al": {"effective_coordination_number": 3.96, "oxygen_bond_angstrom": 1.787, "share_of_its_oxygens_on_Si": 0.0, "share_of_its_oxygens_on_Hf": 0.71}, "P": {"effective_coordination_number": 3.96, "oxygen_bond_angstrom": 1.538, "share_of_its_oxygens_on_Si": 0.25, "share_of_its_oxygens_on_Hf": 0.56}}, "Si_O_Si_bridges": 45, "oxygens_on_one_Si": 6, "O_O_bonds": 0}, "structure_from_the_learned_potentials": {"cell_angstrom": [10.5, 10.5, 30.0], "elements": "O O O O O O Si O Si Si Si O O O O O Si Si Si O O O O O O Si Si Si O O O Si O O O O Si O O O O Si O O O O Si Si O O Si Si O O Si O O O O O Si Si Si Si O O O Si O O O Si O O Hf O O Hf Hf Hf O O O Hf O O O O Hf O O O Hf O O Hf O O O O Hf O Hf O O Hf O O O O O O Hf Hf Hf O Hf Hf O O O Hf Hf O Hf O O O Hf O Hf O O O O O O O O Hf Hf O O Hf O O O O P O Al Al O P O O O P Al O Al O P O O O O O", "tags": "010001100100101110101101100111011110100001101111011100001100000110101010222211121121122122122121222111221222211122111111122211121211212121222211111111111111111111111111", "positions_angstrom": [[2.609, 7.785, 8.527], [6.988, 4.885, 11.922], [5.663, 5.964, 8.744], [4.306, 8.141, 6.578], [8.296, 1.01, 6.415], [6.856, 7.617, 12.15], [9.325, 2.198, 11.441], [8.242, 5.737, 7.739], [5.286, 4.387, 8.678], [1.631, 4.889, 14.454], [10.488, 8.053, 6.692], [6.395, 3.799, 7.668], [3.332, 3.168, 11.65], [2.153, 3.563, 5.958], [5.56, 3.741, 10.11], [1.248, 9.774, 9.682], [2.566, 4.573, 11.634], [8.825, 5.439, 6.252], [1.308, 8.198, 9.356], [3.838, 4.085, 8.015], [4.601, 1.212, 10.273], [3.43, 5.94, 11.79], [0.274, 1.742, 6.248], [7.805, 2.503, 11.008], [5.378, 9.514, 13.008], [6.728, 1.001, 6.745], [0.624, 3.317, 6.493], [3.815, 9.85, 13.347], [7.862, 6.629, 10.057], [9.924, 0.769, 10.976], [6.477, 1.127, 8.373], [5.655, 0.272, 9.506], [1.557, 4.512, 12.881], [6.484, 9.879, 10.621], [5.661, 2.458, 12.328], [6.797, 8.0, 7.763], [0.884, 3.404, 9.602], [1.538, 8.068, 6.175], [9.853, 0.628, 8.443], [2.889, 5.972, 6.503], [6.051, 10.086, 6.322], [3.119, 7.534, 11.598], [1.427, 1.861, 9.624], [4.785, 4.361, 5.599], [3.431, 0.706, 12.509], [1.833, 4.569, 10.184], [4.253, 1.867, 11.727], [0.388, 0.61, 9.678], [9.567, 6.902, 5.954], [10.13, 3.376, 10.657], [5.841, 8.768, 11.641], [7.694, 6.328, 11.66], [9.976, 4.324, 5.923], [4.895, 9.647, 8.643], [7.15, 6.618, 8.556], [6.222, 2.207, 5.762], [2.928, 8.548, 12.878], [1.677, 7.551, 10.803], [7.487, 4.775, 5.489], [0.604, 3.731, 8.047], [3.409, 4.463, 6.482], [5.507, 8.925, 7.325], [6.265, 3.812, 6.048], [6.532, 3.432, 11.37], [4.51, 8.109, 10.944], [0.049, 7.833, 8.344], [1.836, 3.585, 15.356], [2.859, 7.511, 6.943], [9.149, 7.652, 14.697], [9.984, 9.557, 6.344], [0.812, 1.168, 14.44], [9.77, 0.587, 6.836], [8.778, 3.671, 22.496], [1.785, 8.922, 22.503], [7.028, 10.336, 22.982], [3.528, 1.276, 24.511], [2.479, 2.373, 19.389], [3.419, 0.853, 18.742], [1.579, 3.871, 20.3], [5.28, 2.423, 24.084], [7.7, 2.179, 17.659], [5.308, 7.423, 18.674], [3.534, 8.968, 24.462], [2.54, 1.621, 15.41], [2.347, 8.118, 18.474], [1.782, 6.2, 22.694], [7.031, 6.527, 24.506], [10.284, 4.723, 20.909], [7.03, 5.086, 22.98], [1.781, 3.673, 22.499], [5.169, 4.869, 18.856], [5.283, 3.669, 22.498], [3.53, 10.335, 22.985], [10.494, 7.805, 20.16], [8.78, 8.92, 22.5], [8.895, 8.877, 20.42], [0.032, 6.527, 24.508], [5.279, 0.949, 22.696], [7.031, 1.278, 24.506], [8.026, 5.12, 17.796], [6.82, 6.052, 19.036], [2.415, 0.305, 16.943], [8.779, 2.424, 24.082], [3.532, 3.718, 24.456], [3.626, 10.147, 20.526], [1.782, 7.672, 24.086], [1.781, 0.95, 22.695], [0.03, 1.278, 24.509], [3.532, 6.525, 24.507], [7.488, 2.576, 20.366], [1.778, 5.25, 18.996], [3.56, 4.636, 20.853], [0.03, 10.337, 22.984], [3.531, 5.086, 22.98], [7.05, 1.067, 19.127], [10.315, 9.27, 16.825], [5.382, 3.623, 20.404], [3.452, 6.271, 18.971], [6.969, 4.993, 20.781], [5.149, 1.855, 19.539], [4.579, 7.778, 15.508], [5.281, 7.672, 24.082], [1.78, 2.423, 24.084], [0.03, 8.968, 24.46], [5.251, 8.794, 20.202], [6.854, 10.14, 20.782], [5.33, 10.076, 18.278], [8.78, 0.947, 22.694], [1.759, 8.748, 20.311], [5.279, 8.921, 22.497], [5.506, 9.498, 16.273], [8.886, 0.018, 19.138], [5.281, 6.198, 22.692], [1.406, 10.368, 19.007], [7.028, 8.969, 24.456], [4.245, 2.397, 14.572], [7.03, 3.72, 24.458], [7.323, 7.691, 20.115], [0.028, 3.72, 24.455], [0.03, 5.088, 22.981], [8.781, 7.672, 24.085], [8.781, 6.199, 22.694], [0.051, 10.204, 21.003], [8.012, 3.685, 16.433], [9.426, 2.154, 13.072], [2.817, 6.049, 14.614], [3.455, 6.114, 16.951], [7.336, 9.042, 16.248], [3.238, 7.044, 15.775], [3.559, 7.56, 20.615], [10.472, 0.741, 19.573], [1.494, 9.177, 17.217], [8.316, 5.224, 14.893], [5.202, 2.226, 15.76], [9.036, 6.233, 12.66], [10.326, 2.426, 19.983], [0.201, 5.72, 14.598], [9.8, 1.443, 14.439], [9.027, 3.426, 20.726], [2.123, 8.066, 15.901], [9.028, 9.148, 15.702], [6.13, 3.44, 15.804], [9.261, 6.215, 14.25], [9.056, 0.128, 14.602], [9.423, 2.498, 15.477], [3.704, 10.282, 14.882], [6.008, 0.921, 15.708], [4.172, 2.101, 16.936]]}, "structure_after_r2SCAN": {"cell_angstrom": [10.5, 10.5, 30.0], "elements": "O O O O O O Si O Si Si Si O O O O O Si Si Si O O O O O O Si Si Si O O O Si O O O O Si O O O O Si O O O O Si Si O O Si Si O O Si O O O O O Si Si Si Si O O O Si O O O Si O O Hf O O Hf Hf Hf O O O Hf O O O O Hf O O O Hf O O Hf O O O O Hf O Hf O O Hf O O O O O O Hf Hf Hf O Hf Hf O O O Hf Hf O Hf O O O Hf O Hf O O O O O O O O Hf Hf O O Hf O O O O P O Al Al O P O O O P Al O Al O P O O O O O", "tags": "010001100100101110101101100111011110100001101111011100001100000110101010222211121121122122122121222111221222211122111111122211121211212121222211111111111111111111111111", "positions_angstrom": [[2.609, 7.785, 8.527], [6.895, 4.892, 11.892], [5.663, 5.964, 8.744], [4.306, 8.141, 6.578], [8.296, 1.01, 6.415], [6.568, 7.61, 12.12], [9.141, 2.247, 11.352], [8.242, 5.737, 7.739], [5.286, 4.387, 8.678], [1.237, 5.103, 14.404], [10.488, 8.053, 6.692], [6.395, 3.799, 7.668], [3.174, 3.254, 11.658], [2.153, 3.563, 5.958], [5.428, 3.767, 10.12], [1.222, 9.804, 9.688], [2.398, 4.659, 11.663], [8.825, 5.439, 6.252], [1.293, 8.225, 9.341], [3.838, 4.085, 8.015], [4.519, 1.288, 10.214], [3.28, 6.011, 11.857], [0.274, 1.742, 6.248], [7.627, 2.498, 10.858], [5.132, 9.577, 13.045], [6.728, 1.001, 6.745], [0.624, 3.317, 6.493], [3.556, 9.961, 13.296], [7.801, 6.682, 10.065], [9.833, 0.824, 10.984], [6.477, 1.127, 8.373], [5.594, 0.314, 9.505], [1.304, 4.642, 12.848], [6.339, 9.94, 10.694], [5.512, 2.493, 12.32], [6.797, 8.0, 7.763], [0.797, 3.438, 9.615], [1.538, 8.068, 6.175], [9.853, 0.628, 8.443], [2.889, 5.972, 6.503], [6.051, 10.086, 6.322], [2.94, 7.594, 11.636], [1.363, 1.904, 9.694], [4.785, 4.361, 5.599], [3.237, 0.763, 12.364], [1.693, 4.64, 10.199], [4.103, 1.946, 11.664], [0.343, 0.636, 9.714], [9.567, 6.902, 5.954], [9.971, 3.409, 10.573], [5.622, 8.839, 11.674], [7.497, 6.383, 11.639], [9.976, 4.324, 5.923], [4.895, 9.647, 8.643], [7.15, 6.618, 8.556], [6.222, 2.207, 5.762], [2.682, 8.641, 12.871], [1.538, 7.553, 10.788], [7.487, 4.775, 5.489], [0.604, 3.731, 8.047], [3.409, 4.463, 6.482], [5.507, 8.925, 7.325], [6.265, 3.812, 6.048], [6.41, 3.441, 11.357], [4.289, 8.218, 10.955], [0.049, 7.833, 8.344], [1.376, 3.803, 15.325], [2.859, 7.511, 6.943], [8.725, 7.878, 14.65], [9.984, 9.557, 6.344], [0.27, 1.367, 14.475], [9.77, 0.587, 6.836], [7.957, 4.105, 22.358], [0.964, 9.356, 22.365], [6.207, 10.77, 22.844], [2.707, 1.71, 24.373], [1.703, 2.803, 19.196], [2.676, 1.262, 18.66], [0.764, 4.268, 20.151], [4.459, 2.857, 23.946], [7.083, 2.596, 17.632], [4.504, 7.823, 18.558], [2.712, 9.401, 24.324], [2.044, 1.854, 15.294], [1.598, 8.499, 18.37], [0.96, 6.634, 22.556], [6.21, 6.96, 24.368], [9.472, 5.119, 20.768], [6.208, 5.519, 22.842], [0.959, 4.106, 22.361], [4.407, 5.262, 18.731], [4.462, 4.103, 22.36], [2.708, 10.769, 22.847], [9.702, 8.226, 20.032], [7.958, 9.354, 22.362], [8.099, 9.286, 20.289], [-0.79, 6.96, 24.37], [4.457, 1.382, 22.558], [6.209, 1.711, 24.368], [7.254, 5.493, 17.673], [6.038, 6.45, 18.892], [1.881, 0.548, 16.819], [7.958, 2.857, 23.944], [2.71, 4.152, 24.318], [2.847, 10.576, 20.405], [0.961, 8.105, 23.948], [0.959, 1.384, 22.557], [-0.792, 1.712, 24.371], [2.711, 6.958, 24.369], [6.667, 3.004, 20.26], [0.95, 5.675, 18.887], [2.754, 5.074, 20.699], [-0.791, 10.771, 22.846], [2.709, 5.519, 22.842], [6.276, 1.461, 19.026], [9.707, 9.614, 16.686], [4.605, 4.036, 20.281], [2.668, 6.634, 18.933], [6.153, 5.435, 20.652], [4.375, 2.264, 19.424], [4.03, 8.008, 15.561], [4.46, 8.106, 23.944], [0.959, 2.857, 23.946], [-0.792, 9.402, 24.322], [4.478, 9.19, 20.096], [6.088, 10.567, 20.678], [4.692, 10.46, 18.227], [7.959, 1.381, 22.556], [0.956, 9.181, 20.174], [4.457, 9.354, 22.359], [4.922, 9.776, 16.26], [8.097, 0.389, 18.976], [4.46, 6.631, 22.554], [0.654, 10.809, 18.869], [6.206, 9.403, 24.318], [3.76, 2.591, 14.416], [6.209, 4.154, 24.32], [6.52, 8.109, 19.974], [-0.794, 4.153, 24.317], [-0.791, 5.521, 22.843], [7.96, 8.106, 23.947], [7.96, 6.633, 22.556], [-0.756, 10.634, 20.852], [7.409, 4.02, 16.361], [9.066, 2.352, 12.978], [2.369, 6.309, 14.545], [2.683, 6.411, 16.918], [6.745, 9.293, 16.138], [2.652, 7.332, 15.723], [2.763, 7.991, 20.524], [9.679, 1.136, 19.393], [0.874, 9.483, 17.042], [7.908, 5.472, 14.826], [4.659, 2.515, 15.66], [8.814, 6.413, 12.637], [9.519, 2.82, 19.827], [-0.182, 5.928, 14.575], [9.262, 1.667, 14.39], [8.23, 3.82, 20.596], [1.551, 8.379, 15.737], [8.432, 9.408, 15.578], [5.552, 3.757, 15.675], [8.895, 6.443, 14.224], [8.482, 0.364, 14.458], [8.809, 2.723, 15.389], [3.338, 10.472, 14.801], [5.487, 1.23, 15.749], [3.576, 2.442, 16.793]]}, "run_times": ["melt and quench of 2 cells with the learned potential PET-MAD, 64 runs (168 atoms): 2,604 to 7,128 s each on 4 vCPUs (AMD EPYC, Intel Xeon).", "r²SCAN relaxation, 127 runs (168 atoms): 114 to 1,436 s each on 16 vCPUs (AMD EPYC, Intel Xeon).", "HSE06 single point, 4 runs (168 atoms): 409 to 771 s each on 16 vCPUs (AMD EPYC, Intel Xeon)."]}